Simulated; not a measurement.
{"material": "amorphous La₀.₆Lu₀.₄O₁.₅ on monolayer MoS₂", "family": "amorphous insulators on monolayer channels", "design": {"channel": "MoS2", "host": "La", "guest": "Lu", "share": 0.4, "nitrogen": 0}, "what": "one periodic stack of partly crystallised La₀.₆Lu₀.₄O₁.₅ and monolayer MoS₂, with two interfaces", "formula": "La24Lu16Mo12H8O64S24", "method": "A stack is periodic, with one perfect trigonal prismatic sheet of 12 formula units between the two faces of a film of the insulator. The film was melted and quenched alone by the learned potential PET-MAD, with every mass set to 25 u, and four hydrogens on each face, which extra anions balance (two H₂O in an oxide). Restraints kept it within 21 Å, the anions apart, and each hydrogen on an anion near its face. That potential, with D3's dispersion, laid the sheet on the film and set the stack's height. Then r²SCAN+rVV10 relaxed its atoms for up to about eight steps at Γ, and r²SCAN at one other k-point lined up the sheet and the film's middle by the potentials at their atoms. The insulator's edges are medians over 6 cells of the glass alone, which PET-MAD quenched and r²SCAN relaxed. They are from PBE0 with 1/ε∞ of exact exchange, in one snapshot of PET-MAD's zero-point and 300 K vibrations. The sheet is cut from the 2H crystal, as r²SCAN+rVV10 relaxes that. Its edges are the free sheet's in HSE06, each moved as spin–orbit coupling moves r²SCAN's. The code is our DFT code, but for the crystal, the spin–orbit shifts and the glass's ε∞, which are VASP's.", "check_against_measurements": {"summary": "This method failed its check, against 20 barriers for holes by photoemission on MoS₂ and WS₂ of one or more layers. A change of insulator was 1.31 eV off (root mean square), where 0.5 was allowed and predicting no change gives 1.28. The values were 1.0 eV off, and the worst, one each of TiO₂ and ZnO, 2.5 eV. Three changes of channel on silica were 0.95 eV off, against 0.57. Six conduction edges by internal photoemission were from 0.4 eV too low to 1.4 eV too high. These figures are from before hydrogen was tethered to the anions in the melt. The channel's gap, which the barrier for electrons subtracts, is unchecked, as are the density, the permittivity and the bonds.", "properties": {}}, "caveats": ["The barriers rest on the dipoles of the film's faces, which the potential and the assumed amount of hydrogen set, and the standard errors leave that out. The potential feels no long-range field, and nothing keeps a film unpolarised. So a stack's barriers are for the film's middle, between faces whose own can differ by 2 eV. An insulator that is grown on a sheet may meet it quite differently, and its screening of the sheet's gap isn't included.", "A stack has a gap if r²SCAN gives it over 0.3 eV at its one k-point. The others are averaged in, and the mean is unsound if they are the majority.", "By our own rule, a cell is partly crystallised if its cations' strongest Bragg peak is over half a perfect crystal's. Glassy ones have 0.15 to 0.4 of it, and some lie between.", "The hybrid's gaps of these glasses can miss those of real films by about 2 eV either way. Silica's is 9.9 eV against a measured 8.9 (Afanas'ev and Stesmans, 2000).", "The quick quench leaves defects in some films, such as molecules of water, or silicon with under four anions."], "this_stack": {"electron_barrier_ev": 3.593, "hole_barrier_ev": -0.435, "r2scan_gap_at_one_k_point_ev": 0.607}, "mean_of_all_stacks": {"electron_barrier_ev": 3.672, "hole_barrier_ev": -0.515, "percent_with_a_gap": 87.5}, "partly_crystallised": true, "strongest_bragg_peak_of_the_cations": 0.505, "closest_pair_across_without_hydrogen": {"atoms": "S–O", "angstrom": 2.77}, "hydrogens_on_no_anion": 0, "oxygens_with_two_or_more_hydrogens": 0, "quench_ps": 15.6, "structure_from_learned_potential": {"lattice_angstrom": [[11.0, 0.0, 0.0], [-5.5, 9.526, 0.0], [0.0, 0.0, 24.132]], "sites_fractional": [["Mo", 0.1484, 0.6722, 0.0597], ["S", 0.8157, 0.3393, 0.9947], ["S", 0.8152, 0.3395, 0.1242], ["Mo", 0.3152, 0.0052, 0.0584], ["S", 0.9819, 0.6701, 0.9943], ["S", 0.9814, 0.6735, 0.1234], ["Mo", 0.1486, 0.1721, 0.058], ["S", 0.813, 0.8385, 0.9943], ["S", 0.814, 0.8375, 0.1198], ["Mo", 0.3129, 0.5042, 0.0608], ["S", 0.9815, 0.174, 0.994], ["S", 0.9815, 0.1707, 0.1232], ["Mo", 0.48, 0.8402, 0.0601], ["S", 0.148, 0.5055, 0.9962], ["S", 0.1467, 0.5049, 0.1248], ["Mo", 0.481, 0.3377, 0.0593], ["S", 0.1492, 0.0057, 0.9928], ["S", 0.1491, 0.0059, 0.1217], ["Mo", 0.6453, 0.6696, 0.0584], ["S", 0.3162, 0.3414, 0.9946], ["S", 0.3136, 0.3363, 0.1238], ["Mo", 0.8139, 0.0072, 0.0581], ["S", 0.4757, 0.672, 0.9976], ["S", 0.4827, 0.6727, 0.1245], ["Mo", 0.6485, 0.1733, 0.0591], ["S", 0.3144, 0.8375, 0.9949], ["S", 0.3138, 0.8399, 0.1239], ["Mo", 0.8161, 0.5048, 0.0593], ["S", 0.4821, 0.1719, 0.9948], ["S", 0.4805, 0.1718, 0.124], ["Mo", 0.9834, 0.8385, 0.0576], ["S", 0.6495, 0.5038, 0.9948], ["S", 0.6489, 0.5053, 0.1232], ["Mo", 0.981, 0.3387, 0.0596], ["S", 0.646, 0.0053, 0.9945], ["S", 0.6484, 0.0079, 0.1229], ["O", 0.8704, 0.5924, 0.2632], ["La", 0.4042, 0.901, 0.3281], ["O", 0.2789, 0.6299, 0.3278], ["Lu", 0.9308, 0.0201, 0.4994], ["O", 0.4439, 0.1087, 0.3804], ["O", 0.6906, 0.5876, 0.7983], ["O", 0.3697, 0.3687, 0.3861], ["O", 0.0543, 0.8701, 0.8197], ["O", 0.7008, 0.401, 0.3672], ["Lu", 0.8536, 0.3323, 0.3799], ["O", 0.7573, 0.4348, 0.6626], ["O", 0.1802, 0.4954, 0.6418], ["O", 0.1882, 0.916, 0.525], ["O", 0.2593, 0.8281, 0.7729], ["Lu", 0.3429, 0.4822, 0.5915], ["O", 0.8343, 0.8522, 0.5578], ["O", 0.5277, 0.5156, 0.287], ["O", 0.9517, 0.0716, 0.3254], ["Lu", 0.0765, 0.9442, 0.2944], ["O", 0.4768, 0.697, 0.5665], ["La", 0.6753, 0.255, 0.583], ["O", 0.2594, 0.3826, 0.7514], ["La", 0.7378, 0.6888, 0.2432], ["La", 0.4869, 0.2912, 0.3105], ["La", 0.6891, 0.5904, 0.7039], ["O", 0.7393, 0.8354, 0.697], ["La", 0.0047, 0.2586, 0.6309], ["O", 0.3459, 0.8467, 0.4365], ["Lu", 0.0487, 0.6793, 0.7879], ["Lu", 0.4683, 0.6079, 0.3548], ["O", 0.9756, 0.1599, 0.7176], ["La", 0.3262, 0.9226, 0.6855], ["La", 0.0528, 0.5754, 0.2696], ["O", 0.1611, 0.1567, 0.4842], ["La", 0.303, 0.0413, 0.8143], ["O", 0.0727, 0.37, 0.4183], ["O", 0.5764, 0.8332, 0.3357], ["O", 0.4923, 0.1838, 0.5061], ["O", 0.8569, 0.8002, 0.3228], ["O", 0.9547, 0.7007, 0.714], ["La", 0.9633, 0.7245, 0.5421], ["O", 0.9742, 0.8973, 0.2173], ["Lu", 0.3144, 0.5832, 0.7142], ["O", 0.0893, 0.5278, 0.7404], ["O", 0.4563, 0.5078, 0.6681], ["O", 0.1402, 0.7411, 0.6144], ["O", 0.5786, 0.1074, 0.2657], ["La", 0.4107, 0.4616, 0.8312], ["La", 0.0255, 0.3127, 0.7896], ["O", 0.2222, 0.2552, 0.6213], ["O", 0.0016, 0.5481, 0.363], ["Lu", 0.7065, 0.4108, 0.8249], ["O", 0.9078, 0.1782, 0.5425], ["O", 0.4544, 0.8058, 0.6808], ["O", 0.0713, 0.6225, 0.4837], ["La", 0.6194, 0.6913, 0.4941], ["Lu", 0.7742, 0.9021, 0.376], ["La", 0.6078, 0.8855, 0.7675], ["O", 0.2168, 0.8535, 0.2557], ["O", 0.9556, 0.8785, 0.441], ["O", 0.8975, 0.5763, 0.8539], ["O", 0.5301, 0.9729, 0.5525], ["O", 0.7581, 0.575, 0.4919], ["O", 0.3772, 0.6046, 0.4384], ["Lu", 0.9811, 0.3927, 0.5058], ["O", 0.461, 0.6614, 0.7815], ["La", 0.8318, 0.7545, 0.867], ["O", 0.922, 0.4291, 0.5847], ["O", 0.6561, 0.67, 0.4018], ["Lu", 0.6462, 0.2371, 0.714], ["O", 0.5867, 0.6388, 0.8894], ["La", 0.6476, 0.8987, 0.617], ["O", 0.1941, 0.4539, 0.8604], ["Lu", 0.1941, 0.6226, 0.4102], ["O", 0.1825, 0.1836, 0.8321], ["O", 0.7455, 0.9308, 0.2324], ["O", 0.7725, 0.298, 0.4651], ["La", 0.2194, 0.9902, 0.4316], ["O", 0.4313, 0.4151, 0.5212], ["O", 0.5051, 0.2847, 0.8678], ["La", 0.2985, 0.7558, 0.5378], ["O", 0.7243, 0.1416, 0.6499], ["O", 0.2403, 0.1593, 0.2985], ["La", 0.5859, 0.0439, 0.457], ["O", 0.8154, 0.922, 0.8126], ["Lu", 0.0014, 0.5572, 0.6612], ["O", 0.9485, 0.3203, 0.2928], ["O", 0.7948, 0.3094, 0.7798], ["O", 0.7271, 0.9337, 0.4606], ["O", 0.1354, 0.8413, 0.3583], ["O", 0.233, 0.0656, 0.7277], ["La", 0.5822, 0.3727, 0.45], ["O", 0.46, 0.1813, 0.6412], ["La", 0.8787, 0.6629, 0.3879], ["O", 0.5068, 0.0459, 0.7537], ["Lu", 0.3488, 0.2832, 0.6984], ["La", 0.3053, 0.1489, 0.5605], ["O", 0.5313, 0.3361, 0.7517], ["La", 0.9726, 0.9541, 0.742], ["La", 0.14, 0.2864, 0.3297], ["Lu", 0.7843, 0.1075, 0.2842], ["O", 0.7332, 0.1065, 0.3682], ["Lu", 0.2647, 0.3831, 0.4631], ["O", 0.1923, 0.4615, 0.5295], ["H", 0.2382, 0.8751, 0.2169], ["H", 0.557, 0.0998, 0.2266], ["H", 0.9327, 0.9561, 0.2122], ["H", 0.6871, 0.9198, 0.2009], ["H", 0.5008, 0.2738, 0.9076], ["H", 0.1795, 0.4842, 0.896], ["H", 0.1438, 0.1575, 0.8689], ["H", 0.5547, 0.6636, 0.9224]]}, "structure_after_r2scan": {"lattice_angstrom": [[11.0, 0.0, 0.0], [-5.5, 9.526, 0.0], [0.0, 0.0, 24.132]], "sites_fractional": [["Mo", 0.1412, 0.6947, 0.0566], ["S", 0.8087, 0.3622, 0.9921], ["S", 0.8096, 0.3624, 0.1224], ["Mo", 0.3075, 0.0282, 0.0564], ["S", 0.975, 0.6935, 0.9914], ["S", 0.9762, 0.6975, 0.1216], ["Mo", 0.1425, 0.1949, 0.0564], ["S", 0.8068, 0.8608, 0.9914], ["S", 0.8092, 0.8607, 0.1189], ["Mo", 0.3079, 0.5281, 0.0576], ["S", 0.9759, 0.196, 0.9917], ["S", 0.9746, 0.1934, 0.1215], ["Mo", 0.4757, 0.8622, 0.057], ["S", 0.1418, 0.528, 0.9924], ["S", 0.1409, 0.5286, 0.1222], ["Mo", 0.4753, 0.3622, 0.0581], ["S", 0.1431, 0.0296, 0.9906], ["S", 0.1416, 0.0277, 0.1208], ["Mo", 0.641, 0.6937, 0.0562], ["S", 0.3103, 0.363, 0.9923], ["S", 0.3071, 0.3608, 0.1223], ["Mo", 0.8085, 0.0286, 0.0561], ["S", 0.4734, 0.6947, 0.9932], ["S", 0.476, 0.6955, 0.1222], ["Mo", 0.6431, 0.1961, 0.0575], ["S", 0.3086, 0.8614, 0.9917], ["S", 0.3087, 0.862, 0.1206], ["Mo", 0.8095, 0.5286, 0.0573], ["S", 0.4758, 0.1956, 0.9943], ["S", 0.4743, 0.1939, 0.1223], ["Mo", 0.9764, 0.862, 0.0555], ["S", 0.642, 0.5267, 0.9927], ["S", 0.6434, 0.5296, 0.1223], ["Mo", 0.9751, 0.3616, 0.057], ["S", 0.6416, 0.0295, 0.9919], ["S", 0.6433, 0.0293, 0.1212], ["O", 0.8941, 0.6331, 0.2691], ["La", 0.4214, 0.9101, 0.3315], ["O", 0.2596, 0.5836, 0.3287], ["Lu", 0.9291, 0.0062, 0.4994], ["O", 0.4425, 0.1133, 0.3859], ["O", 0.6977, 0.5795, 0.8057], ["O", 0.3662, 0.3568, 0.3832], ["O", 0.058, 0.8632, 0.8234], ["O", 0.698, 0.3933, 0.3662], ["Lu", 0.8407, 0.316, 0.3799], ["O", 0.7604, 0.4285, 0.6657], ["O", 0.2043, 0.5102, 0.6372], ["O", 0.2058, 0.9012, 0.5256], ["O", 0.2645, 0.8199, 0.7757], ["Lu", 0.3562, 0.4679, 0.5909], ["O", 0.8285, 0.8382, 0.5565], ["O", 0.5308, 0.5076, 0.2843], ["O", 0.9226, 0.0862, 0.3248], ["Lu", 0.085, 0.918, 0.2878], ["O", 0.485, 0.6819, 0.5662], ["La", 0.6831, 0.2471, 0.5885], ["O", 0.2694, 0.3785, 0.7516], ["La", 0.7358, 0.7015, 0.2513], ["La", 0.4754, 0.2788, 0.3134], ["La", 0.691, 0.5832, 0.708], ["O", 0.7503, 0.8293, 0.6965], ["La", 0.0214, 0.2602, 0.6291], ["O", 0.3591, 0.8399, 0.4268], ["Lu", 0.0549, 0.673, 0.7917], ["Lu", 0.4581, 0.5865, 0.3534], ["O", 0.9879, 0.1557, 0.7176], ["La", 0.3346, 0.918, 0.6867], ["La", 0.0625, 0.5786, 0.2796], ["O", 0.161, 0.1341, 0.4837], ["La", 0.3138, 0.0365, 0.8151], ["O", 0.0662, 0.3462, 0.4203], ["O", 0.5635, 0.8054, 0.3223], ["O", 0.5051, 0.1763, 0.5138], ["O", 0.8748, 0.8285, 0.3256], ["O", 0.9541, 0.6901, 0.7202], ["La", 0.9646, 0.7167, 0.5365], ["O", 0.9707, 0.9026, 0.2125], ["Lu", 0.3243, 0.5791, 0.7136], ["O", 0.0978, 0.5213, 0.7404], ["O", 0.4648, 0.4972, 0.6687], ["O", 0.1401, 0.7401, 0.6216], ["O", 0.5645, 0.1119, 0.2606], ["La", 0.4233, 0.4548, 0.8295], ["La", 0.0387, 0.3061, 0.7899], ["O", 0.2305, 0.2429, 0.6235], ["O", 0.9943, 0.533, 0.3708], ["Lu", 0.7199, 0.4053, 0.83], ["O", 0.8915, 0.1502, 0.548], ["O", 0.4616, 0.8004, 0.681], ["O", 0.0882, 0.6048, 0.4903], ["La", 0.6168, 0.6775, 0.4905], ["Lu", 0.7524, 0.9034, 0.369], ["La", 0.6186, 0.8868, 0.7632], ["O", 0.2367, 0.8501, 0.2517], ["O", 0.9677, 0.8445, 0.4542], ["O", 0.9072, 0.5711, 0.8617], ["O", 0.5206, 0.9509, 0.5575], ["O", 0.7578, 0.5621, 0.4872], ["O", 0.3735, 0.5855, 0.44], ["Lu", 0.9807, 0.3746, 0.5059], ["O", 0.4773, 0.6588, 0.7811], ["La", 0.8347, 0.7526, 0.8678], ["O", 0.9299, 0.4178, 0.5876], ["O", 0.6558, 0.6717, 0.3961], ["Lu", 0.6528, 0.2324, 0.7187], ["O", 0.5792, 0.6403, 0.8975], ["La", 0.662, 0.8931, 0.6149], ["O", 0.2071, 0.4492, 0.8645], ["Lu", 0.2001, 0.616, 0.4131], ["O", 0.1977, 0.1867, 0.8356], ["O", 0.7362, 0.9393, 0.2242], ["O", 0.7713, 0.2793, 0.4645], ["La", 0.2162, 0.971, 0.4317], ["O", 0.4344, 0.4006, 0.5188], ["O", 0.5165, 0.2802, 0.8708], ["La", 0.2912, 0.7294, 0.5536], ["O", 0.7212, 0.1274, 0.6565], ["O", 0.2217, 0.1353, 0.3009], ["La", 0.579, 0.0282, 0.4656], ["O", 0.8202, 0.9163, 0.8138], ["Lu", 0.0013, 0.5518, 0.6644], ["O", 0.9377, 0.327, 0.2882], ["O", 0.8067, 0.3067, 0.7832], ["O", 0.7342, 0.9304, 0.4563], ["O", 0.14, 0.82, 0.3541], ["O", 0.2379, 0.0569, 0.7302], ["La", 0.5783, 0.3524, 0.451], ["O", 0.4626, 0.1705, 0.646], ["La", 0.8704, 0.6558, 0.3855], ["O", 0.5117, 0.0426, 0.7593], ["Lu", 0.3556, 0.2728, 0.6992], ["La", 0.3085, 0.1296, 0.5623], ["O", 0.5369, 0.3328, 0.7558], ["La", 0.9804, 0.9458, 0.7423], ["La", 0.1285, 0.279, 0.3294], ["Lu", 0.7758, 0.1184, 0.2776], ["O", 0.69, 0.084, 0.3593], ["Lu", 0.2592, 0.3598, 0.4631], ["O", 0.1766, 0.4061, 0.5352], ["H", 0.2678, 0.8713, 0.2138], ["H", 0.5295, 0.0963, 0.2231], ["H", 0.9369, 0.9685, 0.2119], ["H", 0.6392, 0.8963, 0.2128], ["H", 0.5025, 0.2668, 0.9102], ["H", 0.2074, 0.5293, 0.8808], ["H", 0.1578, 0.159, 0.8723], ["H", 0.5429, 0.7036, 0.8967]]}, "definitions": "The barrier for holes is the channel's valence edge less the insulator's, and that for electrons is the insulator's conduction edge less the channel's. By our own rule, the glass's valence edge passes over one filled level for every 20 anions, which in oxides usually puts it 0.2 to 0.7 eV under the highest, and with nitrogen can put it further. Its conduction edge passes over up to as many empty levels that are spread over fewer than ten atoms.", "run_times": ["r²SCAN and HSE06 on the channel in our DFT code, 2 runs (3 to 12 atoms): 8 to 30 s each on 16 vCPUs (AMD EPYC, Intel Xeon).", "melt, quench and vibrations of the glass with PET-MAD, 6 runs (95 atoms): 1,756 to 2,484 s each on 4 vCPUs (AMD EPYC).", "r²SCAN relaxation of the glass in our DFT code, 6 runs (95 atoms): 167 to 783 s each on 16 vCPUs (AMD EPYC).", "levels of the glass in our DFT code, once with HSE06 and twice with dielectric-dependent PBE0, 6 runs (95 atoms): 409 to 747 s each on 16 vCPUs (AMD EPYC, Intel Xeon).", "melt and quench of the film with PET-MAD, 16 runs (112 atoms): 1,248 to 2,432 s each on 4 vCPUs (AMD EPYC).", "relaxation of the sheet on the film with PET-MAD and D3, 16 runs (148 atoms): 366 to 640 s each on 4 vCPUs (AMD EPYC).", "r²SCAN+rVV10 relaxation of the stack in our DFT code, 16 runs (148 atoms): 103 to 236 s each on 16 vCPUs (AMD EPYC, Intel Xeon)."]}